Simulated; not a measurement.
{"formula": "Ba2SnVO6", "space_group": "I4/mmm", "property": "refractive index and optical absorption", "method": {"name": "r²SCAN+U by independent particles, moved to HSE06's gap, without excitons, local fields, phonons or spin–orbit coupling", "program": "dft", "known_error": "We have no test on magnets, and in our tests on 54 other crystals with direct gaps over 1.2 eV, it missed the refractive index measured below the gap by 3% on average."}, "notes": ["The onsets share the error of HSE06's gap. In our tests on seven magnetic oxides of Ti or V, HSE06's gap was 0.9 to 2.2 eV wider than the measured one.", "The remaining notes are on the crystal's structure and ground state.", "r²SCAN+U can choose the wrong magnetic order, or give one to a crystal that really has none.", "A U can give moments to a compound with one d electron that really has none, as it does the metal SrVO₃, and VO₂, whose ions really pair."], "caution": "Some of these results are doubtful; see the notes after them.", "values": {"refractive_index_at_long_wavelengths": 2.11, "electronic_permittivity": 4.46, "refractive_index_at_589_nm": 2.17, "refractive_index_at_589_nm_by_polarisation": {"across c": 2.12, "along c": 2.26}, "birefringence_at_long_wavelengths": 0.12, "birefringence_at_589_nm": 0.141, "abbe_number": 25, "onset_of_direct_absorption_at_1_per_μm_eV": 4.08, "onset_above_band_gap_eV": 1.28, "onset_of_direct_absorption_at_10_per_μm_eV": 4.35, "direct_absorption_at_589_nm_per_μm": 0, "efficiency_of_an_ideal_solar_cell_0.5_μm_thick_by_direct_absorption_percent": 0.7}, "structure": {"cell": {"a": 5.768, "c": 7.969}, "sites": [["Ba", "4d", 0, 0.5, 0.25], ["Sn", "2a", 0, 0, 0], ["V", "2b", 0, 0, 0.5], ["O", "4e", 0, 0, 0.2656], ["O", "8h", 0.2523, 0.2523, 0]], "relaxed_in": "r²SCAN+U (U = 1 eV on V)", "starting_structure": "a calculated one from the Alexandria database"}, "ground_state": {"method": "r²SCAN+U", "program": "dft", "energy_above_hull_meV_per_atom": 86, "magnetic_order": "antiferromagnetic"}, "notes_on_the_results": {"notes": ["Every transition is moved up by 1.61 eV, which makes the least direct gap 2.81 eV, as in HSE06. That is also its band gap.", "The transition across r²SCAN+U's least direct gap is forbidden or nearly so: its Kane energy 2|p|²/m is under 0.01 eV. No transition at that point up to 3.0 eV higher has a mean Kane energy of 1 eV.", "Direct absorption that is under 1 per μm, but can still matter in a thick piece, begins at the least direct gap of 2.81 eV.", "Some polarisation reaches 1 per μm at 3.09 eV, but from 3.15 to 4.02 eV none does, and only at 4.24 eV do they all. By axis, it is first reached at 4.17 eV across c and 4.02 eV along c. In between, the strongest absorption falls back to 0.00 per μm, at 3.33 eV.", "Up to 10 eV, the mean ε₂, smoothed by 0.1 eV, has peaks of 1.9 at 4.5 eV, 3.3 at 5.1 eV, 4.2 at 6.0 eV and 4.0 at 9.0 eV.", "Sunlight (AM1.5G) offers 3.0 mA/cm² above the band gap of 2.81 eV, of which a film 500 nm thick on a mirror, with no reflection at its front, absorbs 0.3. With only the radiative loss of a perfect absorber with that gap, a film's efficiency would be 0.7%. That is as uncertain as the absorption near the edge.", "The shift exceeds the gap that it corrects, so the strength of the absorption near the edge is uncertain. Where that absorption is strong, the index is uncertain too, even at long wavelengths. In a magnet one shift for all transitions is crude, and those within an ion's own shell, which colour many such crystals, are missing.", "The order of its spins splits polarisations that the given structure makes alike, so the spread of the onsets is unsure, and the birefringence may owe something to that order.", "A weaker band lies below the main absorption, and the onset at 1 per μm may be either's."]}, "run_times": {"this_property": ["HSE06 single point (20 atoms, 32 k-points, spin-polarised): 20 s on 16 vCPUs (AMD EPYC).", "r²SCAN+U single point with independent-particle optics (20 atoms, 192 k-points, 96-point k-mesh for the optics, 172 bands, k·p interpolation between the k-points, spin-polarised): 62 s on 16 vCPUs (AMD EPYC).", "r²SCAN+U single point with independent-particle optics (20 atoms, 192 k-points, 1 k-point for the optics, 56 empty bands, spin-polarised): 33 s on 16 vCPUs (AMD EPYC).", "Together these used 31 vCPU-minutes."]}}